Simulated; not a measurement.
{"formula": "CuScSnSe2S", "space_group": "Cmcm", "property": "phonon spectrum", "method": {"name": "harmonic phonons by finite displacements in r²SCAN", "program": "Our DFT code for the forces and phonopy 4.13 for the interpolation, with our own scripts for the force constants and sums", "known_error": "In our tests of r²SCAN, 11 of 136 crystals with a measured structure had an imaginary mode, and in 7 crystals whose lowest mode was at 20i to 73i cm⁻¹, VASP's lay within 9 cm⁻¹ of it."}, "notes": ["The force constants are from frozen waves at 6 distinct wavevectors, on a superlattice that is at least 7 Å across.", "The LO–TO splitting is from Born charges and ε∞ found by perturbation theory in our DFT code with r²SCAN.", "The optical frequencies at Γ are without the shift of the longitudinal modes.", "The zone's boundary is listed only where a wave doubles the cell.", "The dispersion's lines are in the reciprocal axes of the conventional cell, and run from Γ up to the wave that doubles the primitive cell. A point with * is interpolated, which is least sure for the lowest branches, and can make a real mode imaginary. At ζ = 0 the longitudinal modes have their shift for that direction. On a superlattice under 10 Å across, a low mode with * can be off by half or more, as one was in our test of HfVGe.", "A negative frequency is an imaginary one.", "Wavevectors q are in the reciprocal axes of the conventional cell. After ≡ comes the shortest equivalent one.", "The values leave out spin–orbit coupling.", "The remaining notes are on the crystal's structure and ground state.", "r²SCAN puts Cu's and Ag's filled d levels too high, so such a compound's gap is typically 0.6 to 1.1 eV too narrow, and can close."], "caution": "Some of these results are doubtful; see the notes after them.", "values": {"has_imaginary_modes": true, "most_imaginary_frequency_cm-1": -54, "most_imaginary_at": "Γ", "highest_frequency_cm-1": 294, "optical_frequencies_at_gamma_cm-1": [-54, -49, -49, 49, 56, 65, 69, 74, 82, 86, 93, 93, 107, 115, 121, 131, 134, 152, 171, 171, 172, 172, 190, 190, 221, 230, 241, 242, 245, 250, 251, 252, 271], "highest_longitudinal_frequency_at_gamma_cm-1": 294, "frequencies_at_zone_boundary_cm-1": {"q = (0, 0, 1/2)": [-49, -49, 19, 19, 44, 44, 54, 54, 70, 70, 85, 85, 86, 86, 103, 103, 118, 118, 141, 141, 154, 154, 172, 172, 190, 190, 201, 201, 234, 234, 242, 242, 251, 251, 291, 291], "q = (1/2, 1/2, 0)": [-49, -47, 10, 23, 68, 76, 77, 85, 85, 86, 91, 103, 112, 115, 117, 121, 122, 124, 127, 140, 152, 168, 171, 174, 184, 185, 186, 208, 229, 230, 238, 239, 245, 264, 281, 286], "q = (1, 0, 0) ≡ (0, 1, 0)": [-49, -43, -29, -22, 40, 43, 61, 68, 78, 81, 81, 82, 86, 92, 101, 107, 112, 112, 125, 131, 164, 169, 170, 171, 175, 183, 185, 216, 236, 241, 245, 247, 247, 253, 269, 290], "q = (1, 0, 1/2) ≡ (0, 1, 1/2)": [-46, -46, -19, -19, 59, 59, 69, 69, 76, 76, 82, 82, 85, 85, 96, 96, 112, 112, 144, 144, 155, 155, 170, 170, 180, 180, 200, 200, 223, 223, 250, 250, 267, 267, 277, 277], "q = (1/2, 1/2, 1/2)": [-43, -43, 9, 9, 73, 73, 79, 79, 85, 85, 98, 98, 114, 114, 119, 119, 123, 123, 145, 145, 169, 169, 173, 173, 180, 180, 185, 185, 228, 228, 240, 240, 261, 261, 284, 284]}, "dispersion_cm-1": {"(ζ, 0, 0)": {"ζ = 0": [-49, -49, 0, 0, 0, 49, 54, 56, 65, 69, 74, 82, 86, 93, 93, 107, 115, 121, 131, 134, 152, 171, 171, 172, 190, 190, 216, 221, 230, 241, 242, 245, 250, 251, 271, 282], "ζ = 5/12*": [-50, -42, 20, 20, 72, 73, 76, 81, 82, 86, 97, 106, 110, 111, 118, 119, 120, 125, 128, 137, 149, 170, 171, 175, 185, 186, 188, 210, 224, 228, 239, 241, 244, 265, 280, 287], "ζ = 1/2*": [-49, -47, 6, 25, 71, 75, 80, 81, 85, 86, 90, 103, 112, 115, 116, 121, 122, 122, 129, 140, 152, 169, 171, 174, 184, 185, 186, 210, 224, 230, 239, 242, 243, 264, 281, 286], "ζ = 1": [-49, -43, -29, -22, 40, 43, 61, 68, 78, 81, 81, 82, 86, 92, 101, 107, 112, 112, 125, 131, 164, 169, 170, 171, 175, 183, 185, 216, 236, 241, 245, 247, 247, 253, 269, 290]}, "(0, ζ, 0)": {"ζ = 0": [-54, -49, -49, 0, 0, 0, 49, 56, 69, 74, 82, 86, 93, 93, 106, 115, 121, 130, 131, 134, 152, 171, 171, 173, 173, 190, 190, 221, 230, 241, 245, 247, 250, 252, 271, 289], "ζ = 1/2*": [-51, -45, -40, 20, 37, 41, 44, 53, 74, 79, 81, 81, 85, 91, 103, 114, 118, 124, 128, 133, 157, 170, 172, 172, 173, 187, 188, 218, 234, 237, 246, 248, 249, 252, 270, 289], "ζ = 1": [-49, -43, -29, -22, 40, 43, 61, 68, 78, 81, 81, 82, 86, 92, 101, 107, 112, 112, 125, 131, 164, 169, 170, 171, 175, 183, 185, 216, 236, 241, 245, 247, 247, 253, 269, 290]}, "(0, 0, ζ)": {"ζ = 0": [-54, -49, 0, 0, 0, 49, 51, 56, 65, 69, 82, 85, 86, 93, 93, 107, 115, 121, 134, 134, 152, 171, 172, 172, 189, 190, 190, 221, 232, 241, 242, 250, 251, 252, 271, 294], "ζ = 1/4*": [-52, -49, 11, 21, 29, 41, 56, 61, 66, 67, 80, 84, 86, 92, 98, 106, 116, 120, 136, 138, 149, 168, 171, 172, 190, 190, 192, 216, 233, 237, 241, 245, 250, 251, 282, 294], "ζ = 1/2": [-49, -49, 19, 19, 44, 44, 54, 54, 70, 70, 85, 85, 86, 86, 103, 103, 118, 118, 141, 141, 154, 154, 172, 172, 190, 190, 201, 201, 234, 234, 242, 242, 251, 251, 291, 291]}}, "density_of_states": {"bin_width_cm-1": 20, "percent_of_modes": [1, 3, 4, 9, 12, 9, 9, 4, 9, 7, 5, 6, 7, 5, 3], "percent_imaginary": 6.1}, "mean_frequency_cm-1": null, "zero_point_energy_meV_per_atom": null, "vibrational_entropy_J_per_K_mol_atoms": null, "isochoric_heat_capacity_J_per_K_mol_atoms": null}, "structure": {"cell": {"a": 3.887, "b": 13.186, "c": 9.775}, "sites": [["Cu", "4c", 0, 0.4755, 0.25], ["Sc", "4a", 0, 0, 0], ["Sn", "4c", 0, 0.7403, 0.25], ["Se", "8f", 0, 0.3604, 0.0574], ["S", "4c", 0, 0.0724, 0.25]], "relaxed_in": "r²SCAN", "starting_structure": "a calculated one from the Open Quantum Materials Database"}, "ground_state": {"method": "r²SCAN", "program": "our DFT code", "energy_above_hull_meV_per_atom": 61, "magnetic_order": "none"}, "notes_on_the_results": {"notes": ["There are imaginary modes at 6 of the 6 wavevectors that were calculated. The lowest calculated mode is 54i cm⁻¹ at Γ. It has 69% of its kinetic energy on Sn and 23% on Se, and moves the atoms mostly along a. Sn moves furthest. So the crystal would distort at 0 K, unless zero-point motion prevents it. Heat can make such a structure stable, which harmonic phonons can't show.", "The sums over the modes don't count as values, since they need every mode to be real. With every imaginary mode, which is 6.1% of all, taken as a real one of the same size, the sums over the zone give a mean frequency of 142 cm⁻¹, a zero-point energy of 26.4 meV per atom, and at 298 K an entropy of 39.7 and a heat capacity of 23.8 J/(K·mol of atoms)."]}, "run_times": {"this_property": ["Our DFT code, r²SCAN single point, 15 runs (12 atoms, 96 k-points): 22 to 90 s each on 4 vCPUs, summing to 12 min.", "Our DFT code, r²SCAN single point, 40 runs (24 atoms, 48 k-points): 14 to 55 s each on 16 vCPUs, summing to 17 min.", "Our DFT code, r²SCAN DFPT permittivity and Born charges with their ground state (12 atoms, 96 k-points, further k-points of its own for the field's response): 84 s on 16 vCPUs (Intel Xeon).", "phonopy, phonon spectrum and thermal properties from given force constants (12 atoms): 7 s on 4 vCPUs (Intel Xeon).", "phonopy, phonon density of states from given force constants (12 atoms): 3 s on 4 vCPUs (Intel Xeon).", "phonopy, phonon dispersion from given force constants (12 atoms): 2 s on 4 vCPUs (Intel Xeon).", "Together these used 5.7 vCPU-hours."]}}